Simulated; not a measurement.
{"material": "amorphous Sr₀.₈Si₀.₂O₁.₂ on InP", "family": "amorphous insulators on silicon, germanium and other cubic channels", "design": {"channel": "InP", "host": "Sr", "guest": "Si", "share": 0.2, "nitrogen": 0}, "what": "one periodic stack of amorphous Sr₀.₈Si₀.₂O₁.₂ and InP(001), with two interfaces", "formula": "In48Sr52O90P40Si13", "method": "A stack is periodic, with two abrupt interfaces on InP(001), and has no native oxide, interlayer, hydrogen or fixed charge. Both of the channel's faces end in In. The insulator has just enough extra anions to take the electrons of the faces' cut bonds. The insulator was melted and quenched between the faces by the learned potential PET-MAD, with every mass set to 25 u, under restraints that keep the channel whole, its back bonds free of anions, the anions apart and the film unpolarised. Then r²SCAN relaxed it for up to about eight steps at one k-point, with the channel's inner planes held, and lined up the two sides by the potentials at their atoms. The insulator's edges are medians over 6 cells of the glass alone, which PET-MAD quenched and r²SCAN relaxed. They are from PBE0 with 1/ε∞ of exact exchange, in one snapshot of PET-MAD's zero-point and 300 K vibrations. The channel's edges are HSE06's at r²SCAN's lattice, with the valence edge raised as spin–orbit coupling raises r²SCAN's. The code is our DFT code, but for the channel's lattice and spin–orbit shift and the glass's ε∞, which are VASP's.", "check_against_measurements": {"summary": "This method failed its check, against internal photoemission from one group on 12 channels and photoemission from seven groups on silicon. Between channels, a change in the insulator's conduction edge over the channel's valence edge was 0.68 eV off (root mean square), where 0.5 was allowed and predicting no change gives 0.70. A change of insulator was 0.69 eV off for electrons, against 0.64, and 0.87 for holes, against 0.92. Without silica, both were about twice as far off as predicting no change. Against internal photoemission, the conduction edges of insulators other than silica lay 0.5 eV too low on silicon, on average, and 0.5 eV too high on germanium. Barriers for holes were 0.7 eV too high on average, and Al₂O₃'s and HfO₂'s on silicon 0.9 to 2.3 eV too high. Nine of the alloy channels weren't compared, SiGe among them. The channel's gap, which the barrier for electrons subtracts, is unchecked, as are the density, the permittivity and the bonds.", "properties": {}}, "caveats": ["The potential feels no long-range field, and it sets where the ions near the interface end up, and so the interface's dipole. Melting eight pairs again in r²SCAN moved their mean barriers by up to 0.7 eV, and the standard errors leave that out.", "A stack has a gap if r²SCAN gives it over 0.3 eV at its one k-point. The others are averaged in, and the mean is unsound if they are the majority.", "By our own rule, a cell is partly crystallised if its cations' strongest Bragg peak is over half a perfect crystal's. Glassy ones have 0.15 to 0.4 of it, and some lie between.", "The hybrid's gaps of these glasses can miss those of real films by about 2 eV either way. Silica's is 9.9 eV against a measured 8.9 (Afanas'ev and Stesmans, 2000)."], "this_stack": {"electron_barrier_ev": 1.512, "hole_barrier_ev": 2.247, "r2scan_gap_at_one_k_point_ev": 1.82}, "mean_of_all_stacks": {"electron_barrier_ev": 2.122, "hole_barrier_ev": 1.636, "percent_with_a_gap": 100.0}, "partly_crystallised": false, "strongest_bragg_peak_of_the_cations": 0.182, "mean_atom_of_the_channel_faces": {"bonds_to_insulator_anions": 2.125, "bonds_to_insulator_cations": 0.0, "bonds_along_the_face": 0.0, "share_with_under_four_bonds": 0.0}, "largest_force_left_ev_angstrom": 0.195, "quench_ps": 13.8, "structure_from_learned_potential": {"lattice_angstrom": [[11.81, 0.0, 0.0], [0.0, 11.81, 0.0], [0.0, 0.0, 37.007]], "sites_fractional": [["In", 0.0238, 0.009, 0.3914], ["In", 0.2555, 0.2389, 0.3908], ["In", 0.9966, 0.506, 0.3981], ["In", 0.2742, 0.7783, 0.4044], ["In", 0.5176, 0.985, 0.399], ["In", 0.7569, 0.2838, 0.4149], ["In", 0.4774, 0.46, 0.403], ["In", 0.7922, 0.7887, 0.3992], ["P", 0.1233, 0.3773, 0.3591], ["P", 0.3937, 0.1175, 0.3579], ["P", 0.1417, 0.8689, 0.3576], ["P", 0.3765, 0.6216, 0.3659], ["P", 0.6315, 0.372, 0.3628], ["P", 0.8731, 0.1372, 0.3629], ["P", 0.6422, 0.8752, 0.3572], ["P", 0.8785, 0.6346, 0.3595], ["In", 0.9972, 0.2498, 0.3196], ["In", 0.2575, 0.0035, 0.3185], ["In", 0.0053, 0.7531, 0.3185], ["In", 0.253, 0.5052, 0.3208], ["In", 0.5079, 0.2539, 0.3194], ["In", 0.759, 0.0111, 0.3194], ["In", 0.5018, 0.7473, 0.3216], ["In", 0.7487, 0.5018, 0.3208], ["P", 0.125, 0.125, 0.2792], ["P", 0.375, 0.375, 0.2792], ["P", 0.125, 0.625, 0.2792], ["P", 0.375, 0.875, 0.2792], ["P", 0.625, 0.125, 0.2792], ["P", 0.875, 0.375, 0.2792], ["P", 0.625, 0.625, 0.2792], ["P", 0.875, 0.875, 0.2792], ["In", 0.0, 0.0, 0.2393], ["In", 0.25, 0.25, 0.2393], ["In", 0.0, 0.5, 0.2393], ["In", 0.25, 0.75, 0.2393], ["In", 0.5, 0.0, 0.2393], ["In", 0.75, 0.25, 0.2393], ["In", 0.5, 0.5, 0.2393], ["In", 0.75, 0.75, 0.2393], ["P", 0.125, 0.375, 0.1994], ["P", 0.375, 0.125, 0.1994], ["P", 0.125, 0.875, 0.1994], ["P", 0.375, 0.625, 0.1994], ["P", 0.625, 0.375, 0.1994], ["P", 0.875, 0.125, 0.1994], ["P", 0.625, 0.875, 0.1994], ["P", 0.875, 0.625, 0.1994], ["In", 0.0, 0.25, 0.1596], ["In", 0.25, 0.0, 0.1596], ["In", 0.0, 0.75, 0.1596], ["In", 0.25, 0.5, 0.1596], ["In", 0.5, 0.25, 0.1596], ["In", 0.75, 0.0, 0.1596], ["In", 0.5, 0.75, 0.1596], ["In", 0.75, 0.5, 0.1596], ["P", 0.125, 0.125, 0.1197], ["P", 0.375, 0.375, 0.1197], ["P", 0.125, 0.625, 0.1197], ["P", 0.375, 0.875, 0.1197], ["P", 0.625, 0.125, 0.1197], ["P", 0.875, 0.375, 0.1197], ["P", 0.625, 0.625, 0.1197], ["P", 0.875, 0.875, 0.1197], ["In", 0.01, 0.9904, 0.0834], ["In", 0.2536, 0.2498, 0.0799], ["In", 0.9939, 0.5072, 0.0787], ["In", 0.2518, 0.7494, 0.0797], ["In", 0.5025, 0.9956, 0.0796], ["In", 0.7453, 0.2544, 0.0794], ["In", 0.5079, 0.4915, 0.0783], ["In", 0.7541, 0.744, 0.0782], ["P", 0.128, 0.3832, 0.0417], ["P", 0.3795, 0.1229, 0.0399], ["P", 0.1288, 0.8772, 0.0399], ["P", 0.3724, 0.6178, 0.0408], ["P", 0.6363, 0.3771, 0.035], ["P", 0.8811, 0.1165, 0.0485], ["P", 0.6208, 0.8653, 0.0381], ["P", 0.8717, 0.6199, 0.0337], ["In", 0.0126, 0.2345, 0.0118], ["In", 0.2387, 0.0172, 0.0005], ["In", 0.9856, 0.7712, 1.0], ["In", 0.2614, 0.4865, 0.9984], ["In", 0.4946, 0.2551, 0.999], ["In", 0.7672, 0.9912, 0.0085], ["In", 0.5141, 0.7066, 0.9999], ["In", 0.761, 0.4911, 0.981], ["O", 0.6163, 0.3217, 0.4496], ["O", 0.4125, 0.062, 0.5909], ["Sr", 0.2426, 0.202, 0.6162], ["O", 0.5837, 0.4835, 0.87], ["O", 0.6239, 0.2871, 0.7647], ["O", 0.3229, 0.4026, 0.6097], ["Sr", 0.3902, 0.888, 0.486], ["Sr", 0.9159, 0.492, 0.4884], ["O", 0.1444, 0.1202, 0.416], ["Sr", 0.002, 0.6195, 0.5668], ["Sr", 0.5999, 0.6004, 0.7546], ["Sr", 0.0492, 0.7294, 0.6494], ["O", 0.0552, 0.1502, 0.5976], ["O", 0.2699, 0.9607, 0.541], ["O", 0.3723, 0.3691, 0.9806], ["O", 0.4771, 0.2039, 0.9451], ["O", 0.7625, 0.4033, 0.6293], ["Sr", 0.5272, 0.0613, 0.7049], ["O", 0.6032, 0.7972, 0.5519], ["Sr", 0.9036, 0.0938, 0.7132], ["O", 0.8242, 0.0228, 0.526], ["Sr", 0.6619, 0.6724, 0.4924], ["O", 0.2477, 0.1154, 0.8475], ["Sr", 0.6898, 0.0456, 0.7849], ["O", 0.3242, 0.4179, 0.8999], ["O", 0.0965, 0.2163, 0.8917], ["Sr", 0.7465, 0.4884, 0.5693], ["O", 0.8777, 0.6771, 0.5142], ["O", 0.0376, 0.8316, 0.5875], ["O", 0.9554, 0.9045, 0.8887], ["Sr", 0.4856, 0.3723, 0.565], ["Si", 0.2306, 0.4955, 0.92], ["Sr", 0.2891, 0.7892, 0.9339], ["Si", 0.2293, 0.4792, 0.633], ["O", 0.3037, 0.9913, 0.9496], ["O", 0.9496, 0.9133, 0.6808], ["O", 0.7246, 0.7905, 0.4488], ["O", 0.1927, 0.7622, 0.696], ["O", 0.6542, 0.1457, 0.8421], ["Sr", 0.2246, 0.5919, 0.7329], ["Sr", 0.666, 0.3345, 0.8283], ["Sr", 0.084, 0.0696, 0.5385], ["O", 0.5642, 0.2286, 0.6722], ["O", 0.4515, 0.2897, 0.81], ["Si", 0.9942, 0.0668, 0.7898], ["O", 0.1448, 0.4188, 0.9439], ["O", 0.8589, 0.8815, 0.9755], ["O", 0.6197, 0.7133, 0.8674], ["Sr", 0.5198, 0.0074, 0.946], ["O", 0.7158, 0.022, 0.7205], ["O", 0.7197, 0.8792, 0.8284], ["O", 0.2198, 0.5903, 0.8171], ["O", 0.8523, 0.5688, 0.9386], ["O", 0.8758, 0.1248, 0.7799], ["O", 0.832, 0.6603, 0.6036], ["Sr", 0.3778, 0.7483, 0.8057], ["Sr", 0.2668, 0.2276, 0.9369], ["O", 0.2874, 0.5845, 0.9486], ["O", 0.7036, 0.1264, 0.9758], ["Sr", 0.9653, 0.3608, 0.9197], ["O", 0.8821, 0.2953, 0.9785], ["Sr", 0.7004, 0.2068, 0.6283], ["O", 0.5373, 0.5325, 0.4533], ["Sr", 0.9754, 0.7054, 0.91], ["Sr", 0.0209, 0.7522, 0.4656], ["O", 0.4868, 0.1059, 0.7717], ["O", 0.2874, 0.5202, 0.6713], ["O", 0.9342, 0.603, 0.6893], ["Sr", 0.2913, 0.5784, 0.4793], ["Si", 0.4931, 0.2458, 0.7698], ["O", 0.5564, 0.5748, 0.5621], ["Sr", 0.8338, 0.2353, 0.5195], ["O", 0.9391, 0.4191, 0.5553], ["O", 0.0394, 0.243, 0.5065], ["Sr", 0.0364, 0.477, 0.7955], ["O", 0.0866, 0.7939, 0.9547], ["O", 0.4288, 0.7383, 0.595], ["O", 0.405, 0.2887, 0.7391], ["O", 0.4822, 0.3794, 0.5022], ["O", 0.8715, 0.4812, 0.7449], ["Sr", 0.9443, 0.9901, 0.6191], ["O", 0.1536, 0.316, 0.8274], ["Sr", 0.0195, 0.2484, 0.4444], ["Si", 0.138, 0.1992, 0.8506], ["Si", 0.5875, 0.4246, 0.4776], ["O", 0.0013, 0.6622, 0.7571], ["O", 0.2289, 0.763, 0.4589], ["Si", 0.5015, 0.7009, 0.5589], ["O", 0.06, 0.5658, 0.4458], ["O", 0.9864, 0.9286, 0.7962], ["O", 0.6107, 0.5866, 0.9707], ["Sr", 0.067, 0.863, 0.732], ["Sr", 0.638, 0.0578, 0.5508], ["O", 0.8852, 0.4023, 0.4269], ["O", 0.1303, 0.3816, 0.6412], ["O", 0.6634, 0.2547, 0.5649], ["Sr", 0.1075, 0.9278, 0.8508], ["O", 0.4993, 0.5989, 0.8173], ["Sr", 0.6841, 0.7375, 0.9326], ["O", 0.8918, 0.2524, 0.6775], ["O", 0.2322, 0.7644, 0.8629], ["O", 0.157, 0.5681, 0.8887], ["O", 0.2735, 0.1866, 0.5517], ["Sr", 0.9994, 0.0016, 0.9424], ["O", 0.6376, 0.9162, 0.8948], ["O", 0.1698, 0.5876, 0.6129], ["Sr", 0.5361, 0.905, 0.6134], ["O", 0.6038, 0.5067, 0.6985], ["O", 0.5353, 0.8728, 0.6756], ["Sr", 0.9496, 0.3215, 0.6155], ["Sr", 0.8649, 0.7476, 0.8071], ["Si", 0.8961, 0.6123, 0.7319], ["O", 0.4485, 0.0736, 0.5193], ["O", 0.4925, 0.8006, 0.9542], ["Sr", 0.7704, 0.9928, 0.4609], ["Si", 0.1611, 0.6516, 0.8517], ["Sr", 0.7997, 0.0401, 0.8726], ["O", 0.7042, 0.342, 0.9462], ["O", 0.1649, 0.5694, 0.5275], ["Sr", 0.3913, 0.7279, 0.681], ["O", 0.1181, 0.1353, 0.9798], ["Sr", 0.1414, 0.3692, 0.5434], ["Si", 0.3522, 0.0698, 0.5509], ["Si", 0.615, 0.8532, 0.856], ["O", 0.4064, 0.6786, 0.7452], ["O", 0.7016, 0.4638, 0.4994], ["O", 0.8307, 0.1855, 0.4549], ["O", 0.0848, 0.0844, 0.7567], ["O", 0.3991, 0.8828, 0.4219], ["Sr", 0.2257, 0.2395, 0.7686], ["O", 0.7305, 0.9886, 0.6108], ["O", 0.7218, 0.577, 0.8191], ["Sr", 0.4565, 0.2028, 0.4657], ["O", 0.788, 0.6994, 0.7367], ["O", 0.028, 0.6758, 0.8439], ["O", 0.4162, 0.7092, 0.5231], ["Sr", 0.743, 0.8591, 0.6881], ["O", 0.8461, 0.172, 0.9221], ["Si", 0.6095, 0.5913, 0.8439], ["Sr", 0.242, 0.7478, 0.5659], ["Sr", 0.3577, 0.4442, 0.8372], ["Sr", 0.4495, 0.3902, 0.6831], ["Sr", 0.7212, 0.3399, 0.7089], ["Sr", 0.8154, 0.8205, 0.5618], ["Sr", 0.456, 0.0954, 0.8398], ["Si", 0.777, 0.2279, 0.9559], ["O", 0.5731, 0.0471, 0.447], ["Sr", 0.7481, 0.5779, 0.6552], ["O", 0.928, 0.8936, 0.4231], ["O", 0.036, 0.1207, 0.8294], ["O", 0.4951, 0.8866, 0.8377], ["O", 0.3565, 0.3447, 0.4243], ["Sr", 0.5159, 0.424, 0.9313], ["O", 0.1401, 0.4061, 0.7476], ["Sr", 0.0176, 0.4024, 0.6978]]}, "structure_after_r2scan": {"lattice_angstrom": [[11.81, 0.0, 0.0], [0.0, 11.81, 0.0], [0.0, 0.0, 37.007]], "sites_fractional": [["In", 0.0177, 0.0143, 0.3895], ["In", 0.2448, 0.2399, 0.3896], ["In", 0.9849, 0.5062, 0.3986], ["In", 0.2538, 0.7815, 0.4045], ["In", 0.503, 0.9795, 0.4013], ["In", 0.7452, 0.2866, 0.4133], ["In", 0.4642, 0.4622, 0.4022], ["In", 0.7897, 0.7907, 0.3962], ["P", 0.1157, 0.3807, 0.3588], ["P", 0.3883, 0.1168, 0.3589], ["P", 0.1346, 0.8735, 0.3558], ["P", 0.3662, 0.6248, 0.3662], ["P", 0.6225, 0.376, 0.3624], ["P", 0.8671, 0.1416, 0.3617], ["P", 0.6338, 0.8786, 0.3581], ["P", 0.8744, 0.634, 0.3578], ["In", 0.9953, 0.249, 0.3191], ["In", 0.2568, 0.0033, 0.318], ["In", 0.0034, 0.7514, 0.3178], ["In", 0.2508, 0.5042, 0.3208], ["In", 0.5052, 0.2513, 0.3197], ["In", 0.7571, 0.01, 0.3196], ["In", 0.498, 0.7451, 0.3222], ["In", 0.7461, 0.4993, 0.3203], ["P", 0.125, 0.125, 0.2792], ["P", 0.375, 0.375, 0.2792], ["P", 0.125, 0.625, 0.2792], ["P", 0.375, 0.875, 0.2792], ["P", 0.625, 0.125, 0.2792], ["P", 0.875, 0.375, 0.2792], ["P", 0.625, 0.625, 0.2792], ["P", 0.875, 0.875, 0.2792], ["In", 0.0, 0.0, 0.2393], ["In", 0.25, 0.25, 0.2393], ["In", 0.0, 0.5, 0.2393], ["In", 0.25, 0.75, 0.2393], ["In", 0.5, 0.0, 0.2393], ["In", 0.75, 0.25, 0.2393], ["In", 0.5, 0.5, 0.2393], ["In", 0.75, 0.75, 0.2393], ["P", 0.125, 0.375, 0.1994], ["P", 0.375, 0.125, 0.1994], ["P", 0.125, 0.875, 0.1994], ["P", 0.375, 0.625, 0.1994], ["P", 0.625, 0.375, 0.1994], ["P", 0.875, 0.125, 0.1994], ["P", 0.625, 0.875, 0.1994], ["P", 0.875, 0.625, 0.1994], ["In", 0.0, 0.25, 0.1596], ["In", 0.25, 0.0, 0.1596], ["In", 0.0, 0.75, 0.1596], ["In", 0.25, 0.5, 0.1596], ["In", 0.5, 0.25, 0.1596], ["In", 0.75, 0.0, 0.1596], ["In", 0.5, 0.75, 0.1596], ["In", 0.75, 0.5, 0.1596], ["P", 0.125, 0.125, 0.1197], ["P", 0.375, 0.375, 0.1197], ["P", 0.125, 0.625, 0.1197], ["P", 0.375, 0.875, 0.1197], ["P", 0.625, 0.125, 0.1197], ["P", 0.875, 0.375, 0.1197], ["P", 0.625, 0.625, 0.1197], ["P", 0.875, 0.875, 0.1197], ["In", 0.0081, 0.9923, 0.083], ["In", 0.2521, 0.2505, 0.0792], ["In", 0.993, 0.5075, 0.0785], ["In", 0.2483, 0.7523, 0.08], ["In", 0.4986, 0.9983, 0.0795], ["In", 0.7431, 0.2566, 0.0789], ["In", 0.5069, 0.4926, 0.0784], ["In", 0.753, 0.7445, 0.0782], ["P", 0.1246, 0.3819, 0.0404], ["P", 0.3751, 0.1222, 0.038], ["P", 0.1252, 0.8778, 0.0388], ["P", 0.3687, 0.6188, 0.0417], ["P", 0.6297, 0.3769, 0.0342], ["P", 0.8778, 0.1168, 0.0478], ["P", 0.6144, 0.8633, 0.0388], ["P", 0.8683, 0.6195, 0.0331], ["In", 0.007, 0.2352, 0.0098], ["In", 0.229, 0.0201, 0.9982], ["In", 0.977, 0.7753, 0.9998], ["In", 0.263, 0.4866, 0.9991], ["In", 0.4907, 0.2528, 0.9959], ["In", 0.7564, 0.9922, 0.0096], ["In", 0.5066, 0.7083, 0.9998], ["In", 0.7489, 0.4933, 0.9816], ["O", 0.6068, 0.3113, 0.4502], ["O", 0.3648, 0.0616, 0.5902], ["Sr", 0.2059, 0.1976, 0.6156], ["O", 0.5817, 0.4959, 0.8703], ["O", 0.5969, 0.289, 0.7616], ["O", 0.2912, 0.4012, 0.6119], ["Sr", 0.3511, 0.8874, 0.4873], ["Sr", 0.9063, 0.4945, 0.4914], ["O", 0.1361, 0.1232, 0.4161], ["Sr", 0.9562, 0.6177, 0.5706], ["Sr", 0.574, 0.5972, 0.7531], ["Sr", 0.0313, 0.7306, 0.6511], ["O", 0.0171, 0.1464, 0.5967], ["O", 0.2232, 0.9708, 0.5387], ["O", 0.3667, 0.3686, 0.9782], ["O", 0.4661, 0.2024, 0.9417], ["O", 0.7174, 0.3952, 0.6308], ["Sr", 0.4913, 0.0611, 0.7059], ["O", 0.56, 0.7966, 0.5442], ["Sr", 0.8758, 0.0944, 0.7133], ["O", 0.8029, 0.0307, 0.5233], ["Sr", 0.6466, 0.6672, 0.4893], ["O", 0.2403, 0.1487, 0.8616], ["Sr", 0.6662, 0.0579, 0.7844], ["O", 0.316, 0.4207, 0.8991], ["O", 0.0416, 0.2237, 0.8841], ["Sr", 0.7016, 0.4829, 0.5694], ["O", 0.8446, 0.676, 0.5169], ["O", 0.0005, 0.8215, 0.5901], ["O", 0.9365, 0.9071, 0.8866], ["Sr", 0.4408, 0.3656, 0.5613], ["Si", 0.2163, 0.4931, 0.9183], ["Sr", 0.274, 0.786, 0.9338], ["Si", 0.1915, 0.4767, 0.6326], ["O", 0.2916, 0.9895, 0.9472], ["O", 0.9182, 0.9138, 0.6796], ["O", 0.7533, 0.7715, 0.449], ["O", 0.1717, 0.7639, 0.6972], ["O", 0.6393, 0.1612, 0.8411], ["Sr", 0.1991, 0.5937, 0.7354], ["Sr", 0.6428, 0.3487, 0.8245], ["Sr", 0.036, 0.0777, 0.5359], ["O", 0.5206, 0.2243, 0.6707], ["O", 0.4363, 0.3014, 0.8105], ["Si", 0.994, 0.0592, 0.7871], ["O", 0.126, 0.4107, 0.9373], ["O", 0.8463, 0.8821, 0.976], ["O", 0.6025, 0.7244, 0.865], ["Sr", 0.5045, 0.0051, 0.9466], ["O", 0.6848, 0.0281, 0.7197], ["O", 0.7, 0.8929, 0.8274], ["O", 0.1962, 0.6014, 0.8126], ["O", 0.8375, 0.5676, 0.9378], ["O", 0.8666, 0.1049, 0.7838], ["O", 0.7746, 0.6568, 0.6019], ["Sr", 0.3578, 0.756, 0.8049], ["Sr", 0.2567, 0.2262, 0.9321], ["O", 0.2646, 0.581, 0.949], ["O", 0.6829, 0.1331, 0.9804], ["Sr", 0.9383, 0.3663, 0.9195], ["O", 0.8685, 0.2954, 0.9795], ["Sr", 0.6477, 0.1997, 0.6237], ["O", 0.5334, 0.5263, 0.4511], ["Sr", 0.9615, 0.7069, 0.9097], ["Sr", 0.9771, 0.7573, 0.4656], ["O", 0.4574, 0.1129, 0.7729], ["O", 0.2363, 0.513, 0.6731], ["O", 0.9103, 0.6057, 0.6877], ["Sr", 0.2352, 0.5843, 0.4776], ["Si", 0.4656, 0.2522, 0.7698], ["O", 0.5151, 0.5734, 0.5561], ["Sr", 0.7934, 0.2482, 0.5146], ["O", 0.8971, 0.4183, 0.5581], ["O", 0.0031, 0.2594, 0.5062], ["Sr", 0.9982, 0.4864, 0.7952], ["O", 0.0721, 0.7991, 0.9532], ["O", 0.3947, 0.7394, 0.5914], ["O", 0.3731, 0.2966, 0.7404], ["O", 0.4656, 0.3734, 0.4995], ["O", 0.835, 0.4856, 0.742], ["Sr", 0.9096, 0.9841, 0.6174], ["O", 0.1453, 0.333, 0.8272], ["Sr", 0.0034, 0.2489, 0.4438], ["Si", 0.1252, 0.2172, 0.8502], ["Si", 0.5738, 0.4178, 0.4765], ["O", 0.9588, 0.67, 0.7567], ["O", 0.1918, 0.7732, 0.457], ["Si", 0.46, 0.6995, 0.554], ["O", 0.044, 0.5703, 0.4461], ["O", 0.0006, 0.9244, 0.7976], ["O", 0.599, 0.5876, 0.97], ["Sr", 0.0397, 0.8619, 0.7312], ["Sr", 0.6071, 0.054, 0.5441], ["O", 0.8731, 0.4038, 0.4273], ["O", 0.0881, 0.3811, 0.6361], ["O", 0.6219, 0.2517, 0.5616], ["Sr", 0.1022, 0.95, 0.8558], ["O", 0.4791, 0.6026, 0.8177], ["Sr", 0.6665, 0.7344, 0.9299], ["O", 0.8639, 0.2565, 0.6793], ["O", 0.2017, 0.7725, 0.8595], ["O", 0.1561, 0.5728, 0.8857], ["O", 0.2394, 0.1972, 0.5509], ["Sr", 0.9767, 0.0039, 0.9423], ["O", 0.6187, 0.9246, 0.8939], ["O", 0.1405, 0.5878, 0.6117], ["Sr", 0.4933, 0.9072, 0.6109], ["O", 0.5603, 0.5105, 0.6954], ["O", 0.5019, 0.8776, 0.6737], ["Sr", 0.9051, 0.3119, 0.6161], ["Sr", 0.8515, 0.761, 0.8103], ["Si", 0.8609, 0.6164, 0.7295], ["O", 0.4096, 0.0763, 0.5187], ["O", 0.4781, 0.7972, 0.9532], ["Sr", 0.7582, 0.9907, 0.4589], ["Si", 0.1389, 0.6542, 0.849], ["Sr", 0.7802, 0.0503, 0.872], ["O", 0.6915, 0.3413, 0.9468], ["O", 0.109, 0.5661, 0.5262], ["Sr", 0.3695, 0.7247, 0.6821], ["O", 0.108, 0.1351, 0.9764], ["Sr", 0.1004, 0.3724, 0.5487], ["Si", 0.31, 0.0753, 0.5495], ["Si", 0.5955, 0.8644, 0.8548], ["O", 0.3839, 0.681, 0.7453], ["O", 0.6866, 0.4557, 0.4993], ["O", 0.8166, 0.1805, 0.4514], ["O", 0.0613, 0.0778, 0.7487], ["O", 0.3874, 0.8727, 0.4234], ["Sr", 0.1896, 0.2459, 0.7666], ["O", 0.6903, 0.9865, 0.6052], ["O", 0.7035, 0.5894, 0.8161], ["Sr", 0.4376, 0.1998, 0.464], ["O", 0.7488, 0.6989, 0.7289], ["O", 0.0021, 0.6578, 0.8441], ["O", 0.363, 0.7069, 0.5215], ["Sr", 0.7089, 0.8636, 0.6865], ["O", 0.8257, 0.1612, 0.9259], ["Si", 0.5937, 0.6009, 0.8424], ["Sr", 0.2009, 0.7444, 0.5656], ["Sr", 0.3275, 0.4505, 0.8356], ["Sr", 0.4087, 0.3894, 0.681], ["Sr", 0.6829, 0.337, 0.7027], ["Sr", 0.7694, 0.8153, 0.5621], ["Sr", 0.4414, 0.111, 0.843], ["Si", 0.7611, 0.2272, 0.9584], ["O", 0.5581, 0.0373, 0.4503], ["Sr", 0.7145, 0.5769, 0.6564], ["O", 0.918, 0.903, 0.4199], ["O", 0.0688, 0.1272, 0.8184], ["O", 0.4749, 0.8982, 0.8371], ["O", 0.3463, 0.3439, 0.4224], ["Sr", 0.5073, 0.4248, 0.9289], ["O", 0.1032, 0.4124, 0.7483], ["Sr", 0.9895, 0.4083, 0.6966]]}, "definitions": "The barrier for holes is the channel's valence edge less the insulator's, and that for electrons is the insulator's conduction edge less the channel's. By our own rule, the glass's valence edge passes over one filled level for every 20 anions, which in oxides usually puts it 0.2 to 0.7 eV under the highest, and with nitrogen can put it further. Its conduction edge passes over up to as many empty levels that are spread over fewer than ten atoms.", "run_times": ["r²SCAN and HSE06 on the channel's crystal in our DFT code (8 atoms): 28 s on 16 vCPUs (AMD EPYC).", "melt, quench and vibrations of the glass with PET-MAD, 6 runs (99 atoms): 1,245 to 2,985 s each on 4 vCPUs (AMD EPYC).", "r²SCAN relaxation of the glass in our DFT code, 6 runs (99 atoms): 154 to 745 s each on 16 vCPUs (AMD EPYC, Intel Xeon).", "levels of the glass in our DFT code, once with HSE06 and twice with dielectric-dependent PBE0, 6 runs (99 atoms): 181 to 401 s each on 16 vCPUs (AMD EPYC, Intel Xeon).", "melt and quench of the insulator on the channel with PET-MAD, 10 runs (243 atoms): 553 to 802 s each on 16 vCPUs (Intel Xeon).", "r²SCAN relaxation of the stack in our DFT code, 10 runs (243 atoms): 340 to 906 s each on 16 vCPUs (AMD EPYC, Intel Xeon)."]}